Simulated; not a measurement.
{"formula": "Sr2MgS3", "space_group": "Pnma", "property": "Bader charges", "method": {"name": "r²SCAN, with Bader's analysis of the density", "program": "our DFT code", "known_error": "In our tests on over 100 crystals, our DFT code's and VASP's mean charges of an element differed by 0.01 e in the median, and by about 0.3 e at most, in perchlorates, where our DFT code's match a calculation with all the electrons."}, "notes": ["Sites are numbered by element in the order of the structure's list, and are given only where an element's atoms differ by 0.05 e or more.", "A Bader charge is not an oxidation state: in a salt it's usually smaller, and in an alloy it also counts how the atoms share the space.", "Our own script averages the atoms' charges, and gives any maximum of the density on a bond between two like atoms of a non-metal or metalloid to those atoms.", "The remaining notes are on the crystal's structure and ground state.", "The gap in r²SCAN is typically 20 to 30% too narrow, by our tests."], "values": {"mean_charges_e": {"Sr": 1.55, "Mg": 1.67, "S": -1.59}, "charges_of_unlike_sites_e": {"S1": -1.62, "S2": -1.57, "S3": -1.57}, "mean_basin_volumes_Å3": {"Sr": 19.2, "Mg": 6.0, "S": 34.5}}, "structure": {"cell": {"a": 8.663, "b": 4.122, "c": 16.564}, "sites": [["Sr", "4c", 0.0934, 0.25, 0.2178], ["Sr", "4c", 0.2161, 0.25, 0.9516], ["Mg", "4c", 0.1081, 0.25, 0.6247], ["S", "4c", 0.0357, 0.25, 0.4031], ["S", "4c", 0.1648, 0.25, 0.7695], ["S", "4c", 0.3679, 0.25, 0.5723]], "relaxed_in": "r²SCAN", "starting_structure": "a calculated one from the Open Quantum Materials Database"}, "ground_state": {"method": "r²SCAN", "program": "our DFT code", "energy_above_hull_meV_per_atom": 58, "magnetic_order": "none"}, "run_times": {"this_property": ["Our DFT code, r²SCAN single point with Bader charges (24 atoms, 80 k-points): 16 s on 16 vCPUs (AMD EPYC)."]}}